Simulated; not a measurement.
{"formula": "Mn2VSn", "space_group": "Fm-3m", "property": "magnetic ground state among collinear orders", "method": {"name": "r²SCAN", "program": "dft", "known_error": "On metals of V to Ni other than oxides and halides in our tests, it told rightly whether a magnet has a net moment or is an antiferromagnet in 82 of 96, made strong magnets' net moments 14% too large on average, and gave moments to 13 of 22 that have no magnetic order. Its competing phases and elements may have used any of our builds. Put on one zero, their energies agreed within 0.13 meV per atom in nine of ten, but about one magnetic run in fifty ended in another state."}, "notes": ["The moments are spins alone, and a site's is that within a sphere whose radius is about 0.4 of its atom's shortest bond.", "The values with spin–orbit coupling rest on a further run, with no atom moved and the spins started along c. All the others leave it out.", "The polarisation is averaged over about 0.1 eV.", "Moments that are too large can reverse the polarisation's sign, as they do in iron.", "In our tests r²SCAN made most magnetic metals' net moments too large, a few by over half. A weak moment can be several times too large, and even a large one may not be real.", "r²SCAN's large moments on Mn made several metals' volumes over 5% too large in our tests."], "caution": "Some of these results are doubtful; see the notes after them.", "structure": {"cell": {"a": 6.35}, "sites": [["Mn", "8c", 0.25, 0.25, 0.25], ["V", "4a", 0, 0, 0], ["Sn", "4b", 0.5, 0.5, 0.5]], "relaxed_in": "r²SCAN", "starting_structure": "a calculated one from the Materials Project"}, "values": {"magnetic_order": "ferrimagnetic", "kind_of_order_is_decided_in_this_method": true, "net_moment_μB_per_formula_unit": 4.99, "magnetisation_T": 0.91, "site_moments_μB": {"Mn": 3.71, "V": -2.18}, "spin_polarisation_at_fermi_level_percent": 81, "with_spin_orbit": {"sizes_of_spin_moments_μB": {"Mn": 3.71, "V": 2.18}, "net_spin_moment_μB_per_formula_unit": 4.99}, "without_it_on_the_same_k_points": {"sizes_of_spin_moments_μB": {"Mn": 3.71, "V": 2.18}, "net_spin_moment_μB_per_formula_unit": 4.99}, "list_of_orders": [{"order": "the ground state's order (spins opposed in all of the Mn–V pairs at 2.75 Å and none of the Mn–Mn pairs at 3.17 Å)", "energy_meV_per_magnetic_atom": 0}, {"order": "spins opposed in 3/4 of the Mn–V pairs at 2.75 Å and half of the Mn–Mn pairs at 3.17 Å (1.1 μB on V)", "energy_meV_per_magnetic_atom": 270}, {"order": "spins opposed in 2/3 of the Mn–Mn pairs at 3.17 Å (no moment on V)", "energy_meV_per_magnetic_atom": 300}]}, "ground_state": {"method": "r²SCAN", "program": "dft", "energy_above_hull_meV_per_atom": 0}, "notes_on_the_results": {"notes": ["By their coarse meshes of k-points, the list's energies can be several meV off.", "Spins are opposed in all of the Mn–V pairs at 2.75 Å and in none of the Mn–Mn pairs at 3.18 Å.", "This is the lowest state found from eight collinear starts. The list's distances and energies, per Mn or V atom, are from rougher runs with fewer k-points, on the structure relaxed from parallel spins. Some spins of a parallel start turned over by themselves, so there is no relaxed parallel state to compare with. The list leaves out further states, from +313 up.", "The minority spin has a gap of 0.26 eV, with the Fermi level within 0.05 eV of its upper edge."]}}